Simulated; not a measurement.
{"formula": "Mn3Sn", "space_group": "P6_3/mmc", "property": "phonon-limited electrical resistivity", "method": {"name": "An attempt at harmonic phonons and their coupling to each spin's electrons by linear response in PBEsol, without spin–orbit coupling, and then at the Boltzmann equation with the spins held as they came out, whose result our own script scales to the converged plasma energies", "program": "dft", "known_error": "It leaves out magnons and disorder of the spins, and in our tests it gave 0.24 to 0.79 times the measured resistivities of seven magnets that are ordered at 300 K, and Fe's current a polarisation of 21%, against 77% measured in a film (arXiv:2412.20531). Those runs had passed the checks that this one failed."}, "notes": ["Magnons and disorder of the spins are left out. They add to the resistivity and mix the two spins' currents, the more so the nearer the ordering temperature is, which isn't calculated here.", "These numbers are for spins that are held in order, which can itself make directions differ. If the real crystal orders only below 300 K, or not at all, then at 300 K its current isn't polarised, and any disordered moments may scatter more than the phonons do.", "It's in PBEsol since the DFT code's linear response in r²SCAN doesn't take magnets.", "The remaining notes are on the crystal's structure and ground state.", "A real form can lie above another if it is made at high pressure or temperature. DFT can also misrank two forms, as r²SCAN puts rutile above anatase, and hcp Co above bcc.", "r²SCAN can give a metal moments that are too large, or that the real one lacks, and can choose the wrong order.", "r²SCAN's large moments on Mn made several metals' volumes over 5% too large in our tests."], "caution": "Some of these results are doubtful; see the notes after them.", "values": {"resistivity_300K_microohm_cm": null}, "structure": {"cell": {"a": 5.743, "c": 4.621}, "sites": [["Mn", "6h", 0.8381, 0.6762, 0.25], ["Sn", "2c", "1/3", "2/3", 0.25]], "relaxed_in": "r²SCAN", "starting_structure": "a measured one from the Crystallography Open Database"}, "measured": ["The measured Néel temperature is 430 K, by neutron powder diffraction, on a polycrystal (Song et al., Physical Review B, 2020).", "The measured resistivity is 236.6 μΩ cm, along c, at 300 K, on a single crystal (Li et al., arXiv:1802.00277, 2018).", "The measured resistivity is 230.1 μΩ cm, in the basal plane, at 300 K, on a single crystal (Li et al., arXiv:1802.00277, 2018).", "A measured resistivity includes scattering by defects, and in a magnet by spins."], "ground_state": {"method": "r²SCAN", "program": "dft", "energy_above_hull_meV_per_atom": 17, "magnetic_order": "antiferromagnetic"}, "notes_on_the_results": {"notes": ["No value is given. PBEsol loses or turns 50% of its moments, so the response would be of another state than the ground state's.", "The run's numbers follow all the same. They may be far off.", "The DFT code relaxed the crystal again in PBEsol, starting from the ground state's magnetic order, where its volume is 18.6% smaller and its atoms move by up to 0.18 Å. The moments within its atoms' spheres are 51% smaller than the ground state's. Linear response gave its harmonic phonons and their coupling to each spin's electrons, on a mesh that stands for a supercell 13 Å wide.", "With the spins held as they came out, the Boltzmann equation gives a perfect crystal 227 μΩ cm from phonons at 300 K, as the inverse of its mean conductivity. Its principal values are 152, 204 and 569. The mean free path, weighted by the current, is 1.43 nm. That is so short that a real crystal's resistivity would begin to saturate.", "Carriers, in PBEsol: those of each spin have a plasma energy of 1.14 eV and 0.42 states per eV per atom, with λ = 0.50 and λ_tr = 0.50. λ_tr counts each collision by how much it turns the current.", "The two spins conduct alike along every direction, so the current isn't polarised.", "By Drude's formula, the resistivity is scaled from the plasma energies on the Fermi surface's mesh to the converged ones. On half as many points along each axis of that mesh, it differs by up to 11%. For any spin that carries much of the current, the full mesh's density of states is within 3% of the converged one. The phonons' own mesh wasn't refined. The phonons were calculated directly at only some of the wavevectors that would double the magnetic cell, so an instability there could be missed. They are only interpolated at q = (0, 0.25, 0), q = (0, 0.25, 0.5), q = (0.5, 0, 0) and q = (0.5, 0, 0.5) in the reciprocal axes of the cell that is given.", "The remaining notes are on the crystal's structure and ground state.", "The crystal lies 17 meV per atom above another structure of this formula, one built by analogy with a form of Ni₃Sn, in space group Pm-3m.", "A non-collinear magnetic order, of which none was calculated, is likely to be lower.", "In its magnetic order, a distortion strains the crystal by up to 0.4% and shifts atoms by up to 0.04 Å, which is averaged out in the structure that is given."]}, "run_times": {"this_property": ["PBEsol single point (16 atoms, 36 k-points, spin-polarised): 31 s on 4 vCPUs (AMD EPYC).", "PBEsol single point (16 atoms, 432 k-points, spin-polarised): 76 s on 16 vCPUs (AMD EPYC).", "PBEsol relaxation, 2 runs (16 atoms, spin-polarised): 43 s (180 k-points, 2 steps) and 10 min (150 k-points, 9 steps) on 16 vCPUs (AMD EPYC).", "PBEsol DFPT electron–phonon coupling with its ground state and Boltzmann resistivity (16 atoms, 216 k-points, 8-point q-mesh, 4,096-point fine k- and q-mesh, spin-polarised): 2.3 h on 60 vCPUs (AMD EPYC).", "Together these used 141 vCPU-hours."]}}